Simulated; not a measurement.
{"property": "formation energy and charge levels of a defect in a 2D semiconductor or insulator", "host": "monolayer PdS₂ (pentagonal)", "formula": "PdS2", "defect": "an adatom of F", "symbol": "F_ad", "series": ["Adatoms on monolayer PdS₂, with what is put in changing", "Monolayers with F as an adatom, with the host changing"], "method": "Plane-wave PAW DFT in our DFT code, on a free-standing monolayer that repeats only in its plane, with no symmetry and no vibrations. r²SCAN+rVV10 made 99 rough relaxations in a cell of 48 sites at one k-point, from different sites, remade bonds, random moves and net spins, and from the lowest neutral shapes among 120 relaxations in the learned potential PET-MAD and in another. r²SCAN+rVV10 relaxed the lowest few at each charge in the main cell of 72 sites at Γ, and HSE06, which has no dispersion here, relaxed the lowest few of those, and each charge's shape at the next. r²SCAN+rVV10 also tried HSE06's lowest. rev-vdW-DF2 relaxed only r²SCAN+rVV10's lowest, or failing that HSE06's. Each of these three functionals has its own lattice, which is held. Forces were brought under 0.025 eV/Å. The charges from −2 to +2 were tried. The screened hybrid is a single point on HSE06's structure. It is r²SCAN with a share of exact exchange that follows the sheet's calculated screening, from 7% at short range to 100% at long range. Spin–orbit coupling is only in the values that name it, which are single points with any moment along the normal. Each listed charge's lowest state in the main cell was tested by our DFT code's search for lower electronic states. A charged cell is corrected to a lone defect by our own form of the dielectric-slab correction (after Komsa and others, Phys. Rev. X 4, 031044), with r²SCAN+rVV10's static polarisabilities and the far atoms' potentials.", "lab_check_and_known_error": "This kind missed its lab check for levels, sites and ionisation energies, and passed it for the type of doping. The levels were measured by tunnelling in Mo and W dichalcogenides on substrates, while these sheets are free, and are themselves uncertain by 0.1 to 0.35 eV. With spin–orbit shifts added, HSE06's one-electron levels missed 21 measured depths by 0.30 eV on average (14% of the gap, against a mark of 10%), mostly by being shallower, and ordered 87% of clearly different pairs rightly. Its charge transition levels missed 12 by 0.29 eV (15%), the screened hybrid's by 0.27 (14%), and both ordered only 55% rightly. HSE06 had the measured type of doping in 24 of 26 cases, and the site, shape or spin in 10 of 14, some of them measured on thicker crystals, and two hosts' ionisation energies missed by 3% on average. Before doubtful measurements were set aside those were 25 of 29, 10 of 15 and, for three hosts, 6%. No formation energy was checked against a measurement. In r²SCAN+rVV10, and mostly in Mo and W dichalcogenides, a cell about twice as large moved formation energies and levels by 0.02 eV on average (under 1% of the mean energy or gap), though a shallow carrier's can move by 0.2. In that functional VASP repeated 49 formation energies to 0.02 eV on average (0.7% of their mean size), and 99 levels to under 0.01 eV (0.3% of the gap). In 59 cases from across this kind, a search with three times the starts found an HSE06 state that was over 0.1 eV lower (4% of a typical gap) at 10 of 195 charges, by up to 0.85 eV, though at none in a Mo or W dichalcogenide.", "definitions": "A defect counts as named while its guests stay near their sites and no other atom leaves its own by most of a bond. Other defects of the same atoms, such as swaps, weren't searched in full. Charge transition levels are thermodynamic, between the lowest shapes and spins found at each charge, and include the weakly screened energy of charging a sheet in vacuum. Of the band gaps, only the screened hybrid's and G₀W₀'s have that energy too, so a level just beyond another method's edge (a negative depth) can be inside a free sheet's gap. The screened hybrid's depths can be a few tenths of an eV too large, as its gap is mostly wider than G₀W₀'s and lacks spin–orbit coupling. A substrate or a dielectric would narrow the gap, and make donors and acceptors shallower. A carrier spreads over the cell if its mean weight on the outer half of the atoms is over 60% of that on all. A charge that is only such a carrier isn't counted, and a method that doesn't hold a charge has no value for its levels. A defect that is positive at mid-gap acts as a donor, and one that is negative as an acceptor, while a neutral one may still be a deep trap. There two charges are given where a level lies within 0.1 eV, and a neutral defect's spread carrier counts as given up. The screening length is 2π times the in-plane polarisability. One-electron levels are Kohn–Sham eigenvalues above that method's valence band, aligned by the far atoms with no charge correction. They're among the ten bands on either side of the last filled one, less those that spread over the cell. Without spin or spin–orbit coupling each holds two electrons. HSE06's solid reservoirs have r²SCAN+rVV10's cells, which are scaled to its own minimum unless they hold layers, chains or molecules. In a limit that is rich in one of the host's elements, the monolayer sets the other's, and no further compound is considered. A method in which the monolayer is unstable against its elements has no such limits. Heights count from the bent sheet, and nearest atoms are in Å from the defect's middle, with z along the normal. Moments are Hirshfeld's. A small v is a vacancy.", "notes": ["HSE06 suits metals poorly, so its formation energies that rest on metallic Pd are less sure, though the levels don't rest on that. In HSE06, r²SCAN+rVV10 and rev-vdW-DF2 that metal has a cohesion of about 3.0, 4.4 and 4.0 eV an atom.", "F_ad(0) is counted, in r²SCAN+rVV10 and the runs that start from it, with another shape. There: One F lies 1.36 Å beyond the sheet's outer plane of atoms, leaning from its nearest atom, with 1 Pd at 2.06 Å.", "At the charge +2, r²SCAN+rVV10 didn't hold a further hole at the defect.", "At the charge -2, r²SCAN+rVV10 didn't hold a further electron at the defect."], "host_values": {"lattice_constants_Å": {"HSE06": [5.427, 5.524], "r²SCAN+rVV10": [5.407, 5.526], "rev-vdW-DF2": [5.435, 5.551]}, "bonds_in_HSE06_Å": {"S–S": [2.08], "Pd–S": [2.31, 2.32]}, "band_gap_eV": {"HSE06": 2.19, "screened hybrid": 2.76, "r²SCAN+rVV10": 1.44, "rev-vdW-DF2": 1.3, "r²SCAN+rVV10 with spin–orbit coupling": 1.41, "G₀W₀ from r²SCAN, on HSE06's structure": 2.49}, "valence_band_from_the_vacuum_eV": {"HSE06": -6.2, "screened hybrid": -6.53, "r²SCAN+rVV10": -5.75, "rev-vdW-DF2": -5.78, "r²SCAN+rVV10 with spin–orbit coupling": -5.75}, "static_screening_length_in_r²SCAN+rVV10_Å": 24.8, "formation_energy_eV_per_formula_unit": {"HSE06": -1.29, "r²SCAN+rVV10": -0.65, "rev-vdW-DF2": -0.58}}, "formation_energy_when_neutral_eV": {"caution": "Some of these results are doubtful; see the notes after them.", "from F₂ gas": {"HSE06": -0.75, "r²SCAN+rVV10": -1.11, "rev-vdW-DF2": -1.0}, "notes_on_the_results": {"caution": ["At the charge 0, r²SCAN+rVV10 has another shape or spin than HSE06, and rev-vdW-DF2 starts from that."]}}, "energy_released_as_the_free_neutral_atom_joins_the_sheet_eV": {"HSE06": 1.52, "r²SCAN+rVV10": 1.97, "rev-vdW-DF2": 2.18}, "charge_with_the_Fermi_level_at_mid_gap": {"HSE06": "0", "screened hybrid": "0", "r²SCAN+rVV10": "0", "rev-vdW-DF2": "0 or -1"}, "charges_stable_within_the_gap": {"HSE06": [1, 0, -1], "screened hybrid": [1, 0, -1]}, "charge_transition_levels": [{"transition": "(+1/0)", "caution": "Some of these results are doubtful; see the notes after them.", "from_the_vacuum_eV": {"HSE06": -5.35, "screened hybrid": -5.45, "r²SCAN+rVV10": -5.49, "rev-vdW-DF2": -5.51, "r²SCAN+rVV10 with spin–orbit coupling": -5.49}, "above_the_valence_band_eV": {"HSE06": 0.85, "screened hybrid": 1.08, "r²SCAN+rVV10": 0.27, "rev-vdW-DF2": 0.27, "r²SCAN+rVV10 with spin–orbit coupling": 0.25}, "below_the_conduction_band_eV": {"HSE06": 1.34, "screened hybrid": 1.68, "r²SCAN+rVV10": 1.17, "rev-vdW-DF2": 1.02, "r²SCAN+rVV10 with spin–orbit coupling": 1.16}, "notes_on_the_results": {"caution": ["At the charge 0, r²SCAN+rVV10 has another shape or spin than HSE06, and rev-vdW-DF2 starts from that."]}}, {"transition": "(0/-1)", "caution": "Some of these results are doubtful; see the notes after them.", "from_the_vacuum_eV": {"HSE06": -4.81, "screened hybrid": -4.86, "r²SCAN+rVV10": -4.78, "rev-vdW-DF2": -5.05, "r²SCAN+rVV10 with spin–orbit coupling": -4.77}, "above_the_valence_band_eV": {"HSE06": 1.4, "screened hybrid": 1.67, "r²SCAN+rVV10": 0.97, "rev-vdW-DF2": 0.73, "r²SCAN+rVV10 with spin–orbit coupling": 0.97}, "below_the_conduction_band_eV": {"HSE06": 0.79, "screened hybrid": 1.09, "r²SCAN+rVV10": 0.46, "rev-vdW-DF2": 0.57, "r²SCAN+rVV10 with spin–orbit coupling": 0.44}, "notes_on_the_results": {"caution": ["At the charge 0, r²SCAN+rVV10 has another shape or spin than HSE06, and rev-vdW-DF2 starts from that."]}}], "agreement_of_the_methods": "HSE06, r²SCAN+rVV10 and rev-vdW-DF2 agree on the sign of the formation energy from the elements, and span 0.36 eV, or 32% of the largest. HSE06, screened hybrid, r²SCAN+rVV10 and rev-vdW-DF2 agree on its charge at mid-gap, though a level lies close to there. From the vacuum, the 4 functionals' (+1/0) levels span 0.16 eV, or 7% of HSE06's gap. From the vacuum, the 4 functionals' (0/-1) levels span 0.27 eV, or 12% of HSE06's gap.", "states": [{"charge": 1, "method": "HSE06", "net_spin_μB": 0, "structure": "One F lies 1.35 Å beyond the sheet's outer plane of atoms, leaning from its nearest atom, with 1 S at 1.60 Å.", "Bader_charges_e": ["F -0.67"], "one_electron_levels_in_the_gap_eV": {"HSE06": ["1.91: empty, 53% on S, 45% on Pd", "1.96: empty, 55% on S, 42% on Pd", "2.02: empty, 54% on S, 46% on Pd"], "r²SCAN+rVV10 with spin–orbit coupling": ["1.16 (×2): empty", "1.21 (×2): empty", "1.28 (×2): empty"]}, "charge_correction_eV": 0.72, "nearest_atoms": ["F 0.00 0.00 1.98", "S -0.33 -0.26 0.44", "S 0.86 1.00 -0.59", "Pd 0.29 -2.41 0.01", "Pd -2.47 0.39 0.05", "S -1.92 2.57 0.68"]}, {"charge": 0, "method": "HSE06", "net_spin_μB": 1, "structure": "One F lies 1.75 Å beyond the sheet's outer plane of atoms, leaning from its nearest atom, with 1 S at 1.72 Å.", "largest_moments_μB": ["S 0.35", "S 0.35", "F 0.16"], "Bader_charges_e": ["F -0.62"], "one_electron_levels_in_the_gap_eV": {"HSE06": ["1.70: down, empty, 66% on S, 22% on Pd, 12% on F"], "r²SCAN+rVV10 with spin–orbit coupling": ["0.88: empty", "1.36: empty"]}, "nearest_atoms": ["F 0.00 0.00 2.50", "S 0.45 0.40 0.88", "Pd -1.65 1.06 0.16", "Pd 1.06 -1.72 0.17", "S -1.10 -2.36 0.75"], "next_states_found": [{"higher_by_eV": {"HSE06": 0.11}, "net_spin_μB": 1, "structure": "One F lies 1.39 Å beyond the sheet's outer plane of atoms, leaning from its nearest atom, with 1 Pd at 2.05 Å."}, {"higher_by_eV": {"HSE06": 0.24}, "net_spin_μB": 1, "structure": "One F lies 1.59 Å beyond the sheet's outer plane of atoms, leaning from its nearest atom, with 1 S at 1.85 Å."}]}, {"charge": -1, "method": "HSE06", "net_spin_μB": 0, "structure": "One F lies 1.77 Å beyond the sheet's outer plane of atoms, leaning from its nearest atom, with 1 S at 1.79 Å. The sheet bends by 0.3 Å across the cell.", "Bader_charges_e": ["F -0.68"], "one_electron_levels_in_the_gap_eV": {"HSE06": ["0.06: filled, 70% on S, 28% on Pd", "0.12: filled, 69% on S, 30% on Pd", "0.41: filled, 67% on S, 25% on Pd, 8% on F"], "r²SCAN+rVV10 with spin–orbit coupling": ["0.00 (×2): filled", "0.10 (×2): filled", "0.31 (×2): filled"]}, "charge_correction_eV": 0.79, "nearest_atoms": ["F 0.00 0.00 2.64", "S 0.87 0.67 1.22", "S -0.70 -2.14 0.88", "Pd -1.19 1.30 0.28", "Pd 1.45 -1.44 0.37"]}], "lowest_neutral_shapes_of_the_search": [{"method": "r²SCAN+rVV10, roughly, in the small cell", "above_the_lowest_eV": 0.0, "net_spin_μB": 1, "structure": "One F lies 1.38 Å beyond the sheet's outer plane of atoms, leaning from its nearest atom, with 1 Pd at 2.06 Å."}, {"method": "r²SCAN+rVV10, roughly, in the small cell", "above_the_lowest_eV": 0.06, "net_spin_μB": 1, "structure": "One F lies 1.78 Å beyond the sheet's outer plane of atoms, leaning from its nearest atom, with 1 S at 1.75 Å."}, {"method": "r²SCAN+rVV10, roughly, in the small cell", "above_the_lowest_eV": 0.23, "net_spin_μB": 1, "structure": "One F lies 1.55 Å beyond the sheet's outer plane of atoms, leaning from its nearest atom, with 1 S at 1.87 Å."}, {"method": "r²SCAN+rVV10, roughly, in the small cell", "above_the_lowest_eV": 0.27, "net_spin_μB": 1, "structure": "One F lies 1.46 Å beyond the sheet's outer plane of atoms, leaning from its nearest atom, with 1 S at 1.87 Å."}], "run_times": ["r²SCAN+rVV10 single point in our DFT code (48 atoms): 17 s on 4 vCPUs (AMD EPYC).", "r²SCAN+rVV10 rough relaxations of the search, up to eight in turn, in our DFT code, 17 runs (49 atoms): 110 to 4,223 s each on 4 vCPUs (AMD EPYC, Intel Xeon).", "relaxations with a learned potential, and not DFT (49 atoms): 3 s on one shared H100.", "relaxations with the learned potential PET-MAD, and not DFT (49 atoms): 126 s on 16 vCPUs (AMD EPYC).", "r²SCAN+rVV10 single point in our DFT code, 5 runs (72 to 73 atoms): 37 to 71 s each on 16 vCPUs (AMD EPYC, Intel Xeon).", "r²SCAN+rVV10 relaxation in our DFT code, 10 runs (73 atoms): 84 to 208 s each on 16 vCPUs (AMD EPYC, AMD EPYC 9755, Intel Xeon).", "HSE06 single point in our DFT code (72 atoms): 9 s on one H200.", "HSE06 relaxation in our DFT code, 8 runs (73 atoms): 15 to 40 s each on one H100.", "HSE06 search for a lower electronic state in our DFT code, 3 runs (73 atoms): 27 to 40 s each on one H100.", "r²SCAN+rVV10 search for a lower electronic state in our DFT code, 4 runs (73 atoms): 115 to 298 s each on 16 vCPUs (AMD EPYC, Intel Xeon).", "screened hybrid single point in our DFT code (72 atoms): 21 s on one H200.", "screened hybrid single point with a search for a lower electronic state in our DFT code, 3 runs (73 atoms): 34 to 70 s each on one H100.", "rev-vdW-DF2 single point in our DFT code (72 atoms): 27 s on 16 vCPUs (Intel Xeon).", "rev-vdW-DF2 relaxation with a search for a lower electronic state in our DFT code, 3 runs (73 atoms): 125 to 151 s each on 16 vCPUs (AMD EPYC, Intel Xeon).", "r²SCAN+rVV10 spin–orbit single point in our DFT code (72 atoms): 13 s on one H200.", "r²SCAN+rVV10 spin–orbit single point with a search for a lower electronic state in our DFT code, 3 runs (73 atoms): 14 to 22 s each on one H100."]}